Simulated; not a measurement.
{"formula": "MgCdS2", "space_group": "R3m", "property": "infrared spectrum", "method": {"name": "r²SCAN, from the harmonic vibrations at Γ and the Born charges", "program": "dft", "known_error": "In our tests of r²SCAN on 200 measured infrared and Raman lines of 41 crystals, half of the frequencies were within 1.6% and nine in ten within 7%, soft ones worst, but no intensity was compared with a measurement."}, "notes": ["By symmetry, the optical modes are 3A1 + 3E, seen in both Raman and infrared spectra.", "Only a few kinds of bond are examined in naming a mode's motion, so it may also stretch others.", "The lines are at their harmonic, transverse frequencies. Stability away from Γ wasn't calculated. Intensities are areas, averaged over directions and for a mole of the formula as it's written. A relative one has the largest as 100. Brackets give the direction of the field that is absorbed. Only the main shares of the kinetic energy are given.", "The remaining notes are on the crystal's structure and ground state.", "The gap in r²SCAN is typically 20 to 30% too narrow, by our tests."], "values": {"infrared_active_lines": 6, "strongest_line_cm-1": 325, "its_intensity_km_per_mol": 489, "total_intensity_km_per_mol": 1317, "highest_polar_longitudinal_frequency_cm-1": 395, "lines": [{"frequency_cm-1": 63, "symmetry": "E (⊥ c)", "relative_intensity": 0, "raman_active": true, "kinetic_energy": "S 43%, Mg 32%, Cd 26%"}, {"frequency_cm-1": 192, "symmetry": "A1 (∥ c)", "relative_intensity": 11, "raman_active": true, "kinetic_energy": "Cd 42%, S 39%, Mg 19%", "motion": "stretches Cd–S"}, {"frequency_cm-1": 245, "symmetry": "E (⊥ c)", "relative_intensity": 76, "raman_active": true, "kinetic_energy": "S 81%, Cd 19%", "motion": "stretches Cd–S"}, {"frequency_cm-1": 283, "symmetry": "A1 (∥ c)", "relative_intensity": 28, "raman_active": true, "kinetic_energy": "S 86%", "motion": "stretches Cd–S"}, {"frequency_cm-1": 325, "symmetry": "E (⊥ c)", "relative_intensity": 100, "raman_active": true, "kinetic_energy": "Mg 56%, S 44%", "motion": "stretches Mg–S"}, {"frequency_cm-1": 337, "symmetry": "A1 (∥ c)", "relative_intensity": 54, "raman_active": true, "kinetic_energy": "Mg 57%, S 43%", "motion": "stretches Mg–S"}]}, "structure": {"cell": {"a": 4.082, "c": 19.971}, "sites": [["Mg", "3a", 0, 0, 0], ["Cd", "3a", 0, 0, 0.4981], ["S", "3a", 0, 0, 0.3707], ["S", "3a", 0, 0, 0.8775]], "relaxed_in": "r²SCAN", "starting_structure": "a calculated one from the Alexandria database"}, "ground_state": {"method": "r²SCAN", "program": "dft", "energy_above_hull_meV_per_atom": 20, "magnetic_order": "none"}, "notes_on_the_results": {"notes": ["The Born charges, as means over directions and each element's atoms, are 1.95 for Mg, 2.08 for Cd and −2.02 for S."]}, "run_times": {"this_property": ["r²SCAN DFPT Γ-point phonons, permittivity and Born charges with their ground state (4 atoms, 196 k-points, further k-points of its own for the field's response): 41 s on 4 vCPUs (AMD EPYC)."]}}